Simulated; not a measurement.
{"formula": "Na2YMoF8", "space_group": "P2/m", "property": "refractive index and optical absorption", "method": {"name": "r²SCAN+U by independent particles, moved to HSE06's gap, without excitons, local fields, phonons or spin–orbit coupling", "program": "dft", "known_error": "We have no test on magnets, and in our tests on 54 other crystals with direct gaps over 1.2 eV, it missed the refractive index measured below the gap by 3% on average."}, "notes": ["In a magnet one shift for all transitions is crude, and those within an ion's own shell, which colour many such crystals, are missing.", "The onsets share the error of HSE06's gap. In our one test on a magnet of a 4d or 5d metal HSE06's gap was about 2 eV wider than the measured one, and in 44 magnetic insulators of 3d metals it missed by 0.7 eV on average.", "The remaining notes are on the crystal's structure and ground state.", "The gap in r²SCAN+U may be too narrow, but a U on Mo or W can also open a gap in a crystal that is really a metal.", "r²SCAN+U can choose the wrong magnetic order, or give one to a crystal that really has none."], "values": {"refractive_index_at_long_wavelengths": 1.54, "electronic_permittivity": 2.38, "refractive_index_at_589_nm": 1.56, "refractive_index_at_589_nm_by_polarisation": {"at 30° from c": 1.52, "along b": 1.56, "at 33° from a": 1.58}, "birefringence_at_long_wavelengths": 0.053, "birefringence_at_589_nm": 0.057, "abbe_number": 57, "onset_of_direct_absorption_at_1_per_μm_eV": 4.67, "onset_above_band_gap_eV": 0.57, "onset_of_direct_absorption_at_10_per_μm_eV": 5.13, "direct_absorption_at_589_nm_per_μm": 0, "efficiency_of_an_ideal_solar_cell_0.5_μm_thick_by_direct_absorption_percent": 0.0}, "structure": {"cell": {"a": 3.952, "b": 7.224, "c": 5.422, "beta": 93.08}, "sites": [["Na", "2i", 0, 0.2593, 0], ["Y", "1g", 0.5, 0, 0.5], ["Mo", "1h", 0.5, 0.5, 0.5], ["F", "2m", 0.0186, 0, 0.2674], ["F", "2n", 0.0753, 0.5, 0.2661], ["F", "4o", 0.446, 0.2613, 0.7261]], "relaxed_in": "r²SCAN+U (U = 2.7 eV on Mo)", "starting_structure": "a calculated one from the Alexandria database"}, "ground_state": {"method": "r²SCAN+U", "program": "dft", "energy_above_hull_meV_per_atom": 60, "magnetic_order": "antiferromagnetic"}, "notes_on_the_results": {"notes": ["Every transition is moved down by 0.02 eV, which makes the least direct gap 4.12 eV, as in HSE06. The band gap in HSE06 is 4.10 eV, and without phonons nothing is absorbed between the two.", "The transition across r²SCAN+U's least direct gap is forbidden or nearly so: its Kane energy 2|p|²/m is under 0.01 eV. No transition at that point up to 3.0 eV higher has a mean Kane energy of 1 eV.", "Direct absorption that is under 1 per μm, but can still matter in a thick piece, begins at the least direct gap of 4.12 eV.", "Some polarisation reaches 1 per μm at 4.64 eV, and at 7.27 eV all of them do, a spread of 2.63 eV. The first polarisation lies at 3° from a and the last nearly perpendicular to the ab plane, 85° apart. In between, the strongest absorption falls back to 0.42 per μm, at 4.98 eV.", "Up to 11 eV, the mean ε₂, smoothed by 0.1 eV, has peaks of 0.27 at 5.2 eV and 3.0 at 9.6 eV."]}, "run_times": {"this_property": ["HSE06 single point with band energies (24 atoms, 24 k-points, bands at 3 k-points, spin-polarised): 73 s on 16 vCPUs (Intel Xeon).", "PBEsol+U single point (24 atoms, 12 k-points, spin-polarised): 14 s on 4 vCPUs (Intel Xeon).", "HSE06 single point (24 atoms, 24 k-points, spin-polarised): 53 s on 16 vCPUs (Intel Xeon).", "r²SCAN+U single point with independent-particle optics (24 atoms, 128 k-points, 64-point k-mesh for the optics, 188 bands, k·p interpolation between the k-points, spin-polarised): 35 s on 16 vCPUs (AMD EPYC).", "r²SCAN+U single point with independent-particle optics (24 atoms, 128 k-points, 1 k-point for the optics, 61 empty bands, spin-polarised): 43 s on 16 vCPUs (Intel Xeon).", "Together these used 55 vCPU-minutes."]}}